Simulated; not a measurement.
{"material": "amorphous Zr₀.₆Hf₀.₄O₂ on 4H-SiC", "family": "amorphous insulators on GaN and silicon carbide", "design": {"channel": "4H-SiC", "host": "Zr", "guest": "Hf", "share": 0.4, "nitrogen": 0}, "what": "one cell of amorphous Zr₀.₆Hf₀.₄O₂", "formula": "Hf13Zr20O66", "method": "Quenched from the melt with the learned potential PET-MAD, which also gave the vibrations, and relaxed with its cell in r²SCAN (our DFT code). The gap with vibrations is from one snapshot, so its difference from the gap at rest is noisy. A gap is at Γ. It passes over one filled level for every 20 anions, and up to as many empty ones that are spread over fewer than ten atoms. The optical permittivity is from r²SCAN in VASP.", "check_against_measurements": {"summary": "Barriers for holes were compared with 18 photoemission values from three groups, mostly of simple oxides on GaN. A change of insulator within one group's values was 0.63 eV off, against 1.03 eV for predicting no change, but among the metal oxides alone it was hardly better than predicting no change. Barriers for electrons failed the same check (1.6 eV off, no better than no change), and oxynitrides, the interface's own dipole and the other properties are unchecked.", "properties": {"barrier for holes": {"bar": "missed, with an error in a change of 0.63 eV, where 0.5 was allowed and predicting no change gives 1.03", "least_change_taken_as_resolved": "0.65 eV"}}, "failed": {"barrier for electrons": "an error in a change of 1.63 eV, against a bar of 0.50 and 1.60 for predicting no change"}}, "known_limit": "Against 12 measured cases on GaN and SiC, ten of this method's conduction edges were within about 0.8 eV, as often high as low. MgO's was about 3 eV too low, and that of an oxide of Al and Ti 1.5 eV too high. So a change in the barrier for electrons between insulators was no better than predicting none.", "caveats": ["By our own rule, a cell is partly crystallised if its cations' strongest Bragg peak is over half a perfect crystal's. Glassy ones have 0.15 to 0.4 of it, and some lie between.", "The hybrid's gaps of these glasses can miss those of real films by about 2 eV either way. Silica's is 9.9 eV against a measured 8.9 (Afanas'ev and Stesmans, 2000), and MgO's barriers on GaN are 2.3 eV for holes and 0.1 for electrons, against a measured 1.2 and 2.8 (Supardan and colleagues, 2019)."], "quench_ps": 13.8, "partly_crystallised": false, "density_g_cm3": 6.36, "optical_permittivity_zz": 4.18, "gap_ev": {"r2scan": 4.328, "hse06": 5.402, "dielectric_dependent_pbe0": 6.066, "dielectric_dependent_pbe0_with_vibrations": 5.687}, "cations": {"Hf": {"anions_around": 6.231, "median_bond_angstrom": 2.1}, "Zr": {"anions_around": 6.55, "median_bond_angstrom": 2.137}}, "largest_force_left_ev_angstrom": 0.054, "structure_from_learned_potential": {"lattice_angstrom": [[11.103, 0.0, 0.0], [0.0, 11.103, 0.0], [0.0, 0.0, 11.103]], "sites_fractional": [["Hf", 0.962, 0.095, 0.7679], ["O", 0.0184, 0.4545, 0.2551], ["O", 0.5434, 0.3906, 0.1133], ["O", 0.5599, 0.5098, 0.8925], ["Hf", 0.9604, 0.8514, 0.3235], ["Zr", 0.8246, 0.3556, 0.96], ["Zr", 0.5362, 0.7455, 0.356], ["Zr", 0.1437, 0.2624, 0.5501], ["O", 0.5536, 0.1276, 0.2244], ["O", 0.5288, 0.3997, 0.3467], ["O", 0.4973, 0.7763, 0.8788], ["Zr", 0.0425, 0.7418, 0.6552], ["O", 0.5793, 0.9018, 0.2766], ["O", 0.7875, 0.4411, 0.7928], ["O", 0.9125, 0.7209, 0.2156], ["Zr", 0.9087, 0.4128, 0.6534], ["Zr", 0.2494, 0.8029, 0.4387], ["O", 0.0033, 0.4048, 0.4843], ["Hf", 0.4233, 0.9994, 0.2861], ["O", 0.3772, 0.6043, 0.0151], ["O", 0.2695, 0.8855, 0.8259], ["O", 0.7715, 0.4158, 0.3281], ["O", 0.681, 0.8835, 0.7445], ["O", 0.2963, 0.1753, 0.6135], ["O", 0.0856, 0.3516, 0.7103], ["Hf", 0.1323, 0.5208, 0.3929], ["O", 0.831, 0.2605, 0.1361], ["O", 0.0581, 0.2399, 0.1539], ["Zr", 0.7755, 0.8581, 0.5638], ["Hf", 0.6322, 0.4622, 0.4733], ["Hf", 0.5139, 0.8434, 0.6997], ["O", 0.8008, 0.1826, 0.3895], ["O", 0.1466, 0.6958, 0.3174], ["O", 0.2374, 0.7918, 0.0277], ["Hf", 0.9327, 0.6305, 0.0655], ["Hf", 0.6589, 0.4928, 0.2099], ["O", 0.9342, 0.2161, 0.9163], ["Zr", 0.6065, 0.3618, 0.772], ["O", 0.1741, 0.6442, 0.5383], ["O", 0.5809, 0.2269, 0.6315], ["Hf", 0.1179, 0.4947, 0.8241], ["O", 0.1308, 0.0672, 0.8445], ["O", 0.3977, 0.1722, 0.3857], ["O", 0.623, 0.0509, 0.4821], ["O", 0.7468, 0.7141, 0.96], ["Zr", 0.9202, 0.3034, 0.2975], ["Zr", 0.901, 0.0955, 0.0634], ["O", 0.3941, 0.6658, 0.4454], ["O", 0.3626, 0.808, 0.2638], ["O", 0.4447, 0.3122, 0.8367], ["O", 0.6581, 0.6112, 0.3804], ["O", 0.089, 0.2102, 0.3807], ["Zr", 0.1488, 0.4001, 0.1221], ["O", 0.1819, 0.8721, 0.5947], ["O", 0.2162, 0.4094, 0.9528], ["Zr", 0.7473, 0.169, 0.5598], ["Hf", 0.5799, 0.6588, 0.9859], ["O", 0.8793, 0.2314, 0.6788], ["O", 0.7507, 0.0146, 0.1131], ["O", 0.8357, 0.0176, 0.6267], ["O", 0.9558, 0.7915, 0.4946], ["O", 0.2516, 0.4949, 0.2511], ["O", 0.9822, 0.4718, 0.9532], ["O", 0.2996, 0.5286, 0.7741], ["O", 0.2503, 0.4219, 0.5011], ["O", 0.1388, 0.6848, 0.8208], ["Zr", 0.8291, 0.8318, 0.849], ["O", 0.2937, 0.0663, 0.188], ["Hf", 0.4599, 0.1151, 0.5476], ["Hf", 0.2295, 0.0156, 0.6977], ["O", 0.0805, 0.1048, 0.6223], ["Zr", 0.7192, 0.0371, 0.2834], ["O", 0.0093, 0.8889, 0.7668], ["Zr", 0.3489, 0.5545, 0.5975], ["O", 0.68, 0.2684, 0.9007], ["O", 0.4267, 0.9971, 0.6858], ["O", 0.3835, 0.7187, 0.6825], ["Zr", 0.1249, 0.0826, 0.2425], ["O", 0.5969, 0.7966, 0.5371], ["O", 0.7812, 0.5092, 0.0805], ["Zr", 0.1137, 0.8954, 0.9342], ["O", 0.0662, 0.0008, 0.0764], ["O", 0.7505, 0.3708, 0.565], ["O", 0.9694, 0.7759, 0.9688], ["O", 0.9969, 0.5645, 0.6953], ["O", 0.8515, 0.7441, 0.6878], ["O", 0.8684, 0.0013, 0.9017], ["O", 0.5208, 0.4863, 0.6124], ["Hf", 0.3155, 0.7088, 0.8621], ["O", 0.1131, 0.5952, 0.0889], ["O", 0.7895, 0.8931, 0.3805], ["Zr", 0.4516, 0.2751, 0.2379], ["O", 0.3221, 0.3122, 0.1197], ["O", 0.9319, 0.0325, 0.2561], ["Zr", 0.4047, 0.4111, 0.9713], ["O", 0.57, 0.6526, 0.1718], ["O", 0.1325, 0.9272, 0.3451], ["Zr", 0.2614, 0.6753, 0.1628], ["O", 0.3823, 0.9452, 0.4546]]}, "structure_after_r2scan": {"lattice_angstrom": [[11.121, -0.081, -0.09], [-0.081, 11.034, -0.135], [-0.09, -0.135, 11.069]], "sites_fractional": [["Hf", 0.9695, 0.1017, 0.7686], ["O", 0.0145, 0.4541, 0.2547], ["O", 0.5317, 0.3742, 0.104], ["O", 0.552, 0.507, 0.8952], ["Hf", 0.9664, 0.852, 0.3238], ["Zr", 0.8168, 0.3542, 0.955], ["Zr", 0.5332, 0.7336, 0.365], ["Zr", 0.1488, 0.2687, 0.5551], ["O", 0.5544, 0.106, 0.2079], ["O", 0.5278, 0.3715, 0.3347], ["O", 0.5066, 0.773, 0.8824], ["Zr", 0.0418, 0.7486, 0.6545], ["O", 0.5816, 0.8922, 0.2868], ["O", 0.774, 0.4402, 0.7844], ["O", 0.9089, 0.7232, 0.2121], ["Zr", 0.9057, 0.4192, 0.6524], ["Zr", 0.2494, 0.8046, 0.4446], ["O", 0.0046, 0.4067, 0.4833], ["Hf", 0.4244, 0.9853, 0.2849], ["O", 0.3743, 0.6062, 0.0204], ["O", 0.2782, 0.8956, 0.8349], ["O", 0.7707, 0.4114, 0.316], ["O", 0.6851, 0.8933, 0.7488], ["O", 0.305, 0.1779, 0.6091], ["O", 0.0876, 0.366, 0.71], ["Hf", 0.1295, 0.5223, 0.3943], ["O", 0.8264, 0.2574, 0.1309], ["O", 0.0513, 0.2372, 0.1577], ["Zr", 0.7735, 0.8685, 0.5617], ["Hf", 0.6167, 0.434, 0.4769], ["Hf", 0.5195, 0.8474, 0.7033], ["O", 0.7945, 0.1731, 0.3846], ["O", 0.1399, 0.6985, 0.3198], ["O", 0.2389, 0.7954, 0.0314], ["Hf", 0.9187, 0.6355, 0.0577], ["Hf", 0.6452, 0.4794, 0.2105], ["O", 0.937, 0.2228, 0.9183], ["Zr", 0.593, 0.363, 0.7737], ["O", 0.1717, 0.647, 0.5427], ["O", 0.5833, 0.2495, 0.6057], ["Hf", 0.1124, 0.5091, 0.829], ["O", 0.1374, 0.0745, 0.8492], ["O", 0.421, 0.157, 0.3841], ["O", 0.6343, 0.0323, 0.5209], ["O", 0.7528, 0.7135, 0.9592], ["Zr", 0.9137, 0.3054, 0.2978], ["Zr", 0.9105, 0.0989, 0.0635], ["O", 0.3867, 0.664, 0.4492], ["O", 0.3611, 0.802, 0.2657], ["O", 0.4335, 0.3072, 0.8353], ["O", 0.6362, 0.5861, 0.388], ["O", 0.0994, 0.2129, 0.3847], ["Zr", 0.1405, 0.3987, 0.121], ["O", 0.1876, 0.8796, 0.5994], ["O", 0.2022, 0.4097, 0.9508], ["Zr", 0.7554, 0.1704, 0.559], ["Hf", 0.5875, 0.6549, 0.9913], ["O", 0.8855, 0.2382, 0.6795], ["O", 0.7638, 0.9988, 0.1068], ["O", 0.8492, 0.0227, 0.6286], ["O", 0.9614, 0.7977, 0.4941], ["O", 0.2443, 0.4985, 0.2501], ["O", 0.9658, 0.4793, 0.9432], ["O", 0.2998, 0.5342, 0.7839], ["O", 0.2517, 0.4264, 0.5009], ["O", 0.1441, 0.6971, 0.8198], ["Zr", 0.8319, 0.837, 0.8485], ["O", 0.3046, 0.0834, 0.1937], ["Hf", 0.466, 0.1109, 0.5496], ["Hf", 0.2385, 0.0239, 0.705], ["O", 0.0892, 0.1118, 0.6277], ["Zr", 0.7199, 0.0262, 0.2705], ["O", 0.0135, 0.8956, 0.7681], ["Zr", 0.3466, 0.5585, 0.6052], ["O", 0.6762, 0.2605, 0.8879], ["O", 0.4327, 0.0013, 0.6933], ["O", 0.3832, 0.7253, 0.6864], ["Zr", 0.1302, 0.0867, 0.2474], ["O", 0.5988, 0.7876, 0.5418], ["O", 0.7618, 0.5082, 0.0738], ["Zr", 0.1193, 0.9001, 0.9338], ["O", 0.0758, 0.0065, 0.0771], ["O", 0.765, 0.3711, 0.5435], ["O", 0.9721, 0.7789, 0.9669], ["O", 0.9907, 0.5746, 0.699], ["O", 0.8503, 0.7533, 0.6841], ["O", 0.877, 0.0074, 0.9009], ["O", 0.5149, 0.4856, 0.6153], ["Hf", 0.322, 0.7176, 0.8693], ["O", 0.1033, 0.5952, 0.0833], ["O", 0.7944, 0.8931, 0.378], ["Zr", 0.4436, 0.2495, 0.219], ["O", 0.3086, 0.3139, 0.1151], ["O", 0.9416, 0.0311, 0.2572], ["Zr", 0.3903, 0.4124, 0.9685], ["O", 0.5714, 0.6466, 0.1755], ["O", 0.1428, 0.9308, 0.3444], ["Zr", 0.2524, 0.6742, 0.1622], ["O", 0.3919, 0.9378, 0.4585]]}, "run_times": ["r²SCAN and HSE06 on the channel's crystal in our DFT code (8 atoms): 8 s on 16 vCPUs (Intel Xeon).", "melt, quench and vibrations of the glass with PET-MAD, 6 runs (99 atoms): 1,718 to 1,877 s each on 4 vCPUs (AMD EPYC).", "r²SCAN relaxation of the glass in our DFT code, 6 runs (99 atoms): 141 to 843 s each on 16 vCPUs (AMD EPYC, Intel Xeon).", "levels of the glass in our DFT code, once with HSE06 and twice with dielectric-dependent PBE0, 6 runs (99 atoms): 269 to 452 s each on 16 vCPUs (AMD EPYC).", "melt and quench of the insulator on the channel with PET-MAD, 10 runs (270 atoms): 1,110 to 1,715 s each on 16 vCPUs (AMD EPYC).", "r²SCAN relaxation of the stack in our DFT code, 10 runs (366 atoms): 184 to 446 s each on 16 vCPUs (AMD EPYC)."]}